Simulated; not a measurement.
{"formula": "MgZnGe", "space_group": "Pnma", "property": "plasma frequency and Fermi velocity", "method": {"name": "r²SCAN", "program": "The DFT code and BoltzTraP2 26.3.1", "known_error": "In our tests on 28 metals, its plasma frequencies missed the measured ones by 13% in the median and were mostly too high, most of all in the magnets Fe and FeSn, at 1.7 and 2.6 times the measured."}, "notes": ["BoltzTraP2 interpolated the bands from 440 irreducible k-points. The sums over the Fermi surface are at 300 K, without spin–orbit coupling. The plasma frequency is Drude's, unscreened. All electrons are taken to have one mean free path λ, which isn't calculated. Correlations that make electrons heavier are left out."], "values": {"plasma_frequency_eV": 3.03, "rms_fermi_velocity_1e5_m_per_s": 5.72, "resistivity_times_mean_free_path_1e-16_ohm_m2": 33.6, "lowest_plasma_frequency_eV": 2.78, "highest_plasma_frequency_eV": 3.43, "resistivity_times_mean_free_path_along_best_axis_1e-16_ohm_m2": 28.8, "resistivity_times_mean_free_path_along_worst_axis_1e-16_ohm_m2": 36.8}, "structure": {"cell": {"a": 6.913, "b": 4.058, "c": 7.538}, "sites": [["Mg", "4c", 0.0351, 0.25, 0.1711], ["Zn", "4c", 0.1307, 0.25, 0.5548], ["Ge", "4c", 0.2536, 0.25, 0.8716]], "relaxed_in": "r²SCAN", "starting_structure": "a calculated one from the Alexandria database"}, "ground_state": {"method": "r²SCAN", "program": "dft", "energy_above_hull_meV_per_atom": 35, "magnetic_order": "none"}, "notes_on_the_results": {"notes": ["The plasma frequency is 3.43 eV along b, 2.83 along a and 2.78 along c, with a root mean square of 3.03. On their own k-mesh, these sums have 0.19 states per eV and atom at the Fermi level.", "The resistivity times λ is 28.8 × 10⁻¹⁶ Ω m² along b, 36.5 along c and 36.8 along a, with a harmonic mean of 33.6."]}, "run_times": {"this_property": ["r²SCAN single point with band energies, 5 runs (12 atoms, 224 k-points): from 10 s (bands at 75 k-points) to 18 s (bands at 320 k-points) on 16 vCPUs (AMD EPYC), summing to 69 s.", "BoltzTraP2, band interpolation and Boltzmann transport, 3 runs (12 atoms, 8 bands): from 7 s (75 irreducible k-points) to 7 s (440 irreducible k-points) on 4 vCPUs (AMD EPYC), summing to 21 s.", "Together these used 20 vCPU-minutes."]}}